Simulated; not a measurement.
{"series": "H that leaves one passivated site, to end in a back bond (at H102, a dangling bond on Ge, backed by three Ge) in a stack of GeO₂ on Ge(001), by the charge", "what_changes": "the charge", "about": "These values are gathered from the members' own records, and the series may have further members that aren't given here. A pair of members is compared in the methods that have both. The methods disagree on it if two put it in opposite orders, each by more than any stated margin, and it's otherwise too close to tell if one is within that margin. Signs are counted likewise. A percentage is null where the mean size is within the margin. Agreement between methods doesn't show that they're right.", "quantities": [{"quantity": "the reverse barrier, in eV", "methods_and_checks": [{"for": ["−1"], "about": "Plane-wave PAW DFT, with waves that fade out about a cutoff of 510 eV and end at 561, the one k-point (¼, ¼, ¼) and 0.01 eV of Gaussian smearing. A learned potential proposed each route, and r²SCAN and HSE06 each relaxed its ends and its elastic band, unless a member's note says otherwise. The other hybrids are single points on HSE06's path, and the other functionals on r²SCAN's. Each member has its own lowest route, so the partner atoms can differ, as well as what the series changes. A route has a start and an end. Each is this route's own local minimum, with the reactants or the products side by side, and their lowest form can lie well under it. Against 10 measured activation energies of H₂'s reaction with dangling bonds and of the H's loss, with zero-point terms, HSE06 was 0.35 eV off on average (16% of their size). That missed our marks, but beat predicting no change between like cases. The others' mean misses were: HISS 0.36 eV (17%), r²SCAN 0.39 eV (18%). At the Si and Ge of a channel, its barriers counted from H₂ in the gas were on average 0.33 eV too low (21%), and its energies to free an H atom 0.48 eV too high (18%). Some of the measured barriers count from H₂ dissolved in the oxide, which could move that first error by 0.1 eV (6%) either way. Those are all in Si, SiGe, SiC or SiO₂, and no other material's, passivant's or step's energy was checked. For GeO₂ on Ge(001), the HSE06 barrier for holes from Ge into amorphous GeO₂, as a mean over its interfaces, is 0.64 eV (16%) under the median of 3 laboratories' measurements, which span 0.9 eV. "}, {"for": ["no added charge"], "about": "Plane-wave PAW DFT, with waves that fade out about a cutoff of 510 eV and end at 561, the one k-point (¼, ¼, ¼) and 0.01 eV of Gaussian smearing. A learned potential proposed each route, and r²SCAN and HSE06 each relaxed its ends and its elastic band, unless a member's note says otherwise. The other hybrids are single points on HSE06's path, and the other functionals on r²SCAN's. Each member has its own lowest route, so the partner atoms can differ, as well as what the series changes. A route has a start and an end. Each is this route's own local minimum, with the reactants or the products side by side, and their lowest form can lie well under it. Against 10 measured activation energies of H₂'s reaction with dangling bonds and of the H's loss, with zero-point terms, HSE06 was 0.35 eV off on average (16% of their size). That missed our marks, but beat predicting no change between like cases. The others' mean misses were: HISS 0.36 eV (17%), r²SCAN 0.39 eV (18%). At the Si and Ge of a channel, its barriers counted from H₂ in the gas were on average 0.33 eV too low (21%), and its energies to free an H atom 0.48 eV too high (18%). Some of the measured barriers count from H₂ dissolved in the oxide, which could move that first error by 0.1 eV (6%) either way. Those are all in Si, SiGe, SiC or SiO₂, and no other material's, passivant's or step's energy was checked."}], "members": [{"member": "−1", "note": "It breaks Ge3–Ge4. It forms Ge3–H194.", "HSE06": 0.34, "HISS": 0.28, "r²SCAN": 0.37}, {"member": "no added charge", "note": "It breaks Ge3–Ge4 and Ge4–H194. It forms Ge3–H194. In HSE06 H194 ends on Ge3 alone, and not midway in a bond. The two paths differ in whether Ge4–H194 changes, so some of the functionals' spread may come from that.", "HSE06": 0.42, "HISS": 0.51, "r²SCAN": 0.38, "RPBE": 0.32}], "agreement": {"margin": 0.05, "all methods": {"on_each_member's_sign": {"agree": 2, "disagree": 0}, "on_each_pair's_order": {"agree": 0, "disagree": 0, "too_close_to_tell": 1}}, "HISS against HSE06": {"on_each_member's_sign": {"agree": 2, "disagree": 0}, "on_each_pair's_order": {"agree": 1, "disagree": 0}, "mean_difference": 0.015, "mean_absolute_difference_as_percent_of_the_mean_size": 19.7, "mean_absolute_difference_in_changes_between_members_as_percent_of_their_mean_size": 187.5}, "r²SCAN against HSE06": {"on_each_member's_sign": {"agree": 2, "disagree": 0}, "on_each_pair's_order": {"agree": 0, "disagree": 0, "too_close_to_tell": 1}, "mean_difference": -0.005, "mean_absolute_difference_as_percent_of_the_mean_size": 9.2, "mean_absolute_difference_in_changes_between_members_as_percent_of_their_mean_size": 87.5}}}, {"quantity": "the top's height over the separated reactants, with the site neutral, any molecule in the gas and any carrier at the band edge of Ge, in eV", "methods_and_checks": [{"for": ["−1"], "about": "Plane-wave PAW DFT, with waves that fade out about a cutoff of 510 eV and end at 561, the one k-point (¼, ¼, ¼) and 0.01 eV of Gaussian smearing. A learned potential proposed each route, and r²SCAN and HSE06 each relaxed its ends and its elastic band, unless a member's note says otherwise. The other hybrids are single points on HSE06's path, and the other functionals on r²SCAN's. Each member has its own lowest route, so the partner atoms can differ, as well as what the series changes. A route has a start and an end. Each is this route's own local minimum, with the reactants or the products side by side, and their lowest form can lie well under it. Against 10 measured activation energies of H₂'s reaction with dangling bonds and of the H's loss, with zero-point terms, HSE06 was 0.35 eV off on average (16% of their size). That missed our marks, but beat predicting no change between like cases. The others' mean misses were: HISS 0.36 eV (17%), r²SCAN 0.39 eV (18%). At the Si and Ge of a channel, its barriers counted from H₂ in the gas were on average 0.33 eV too low (21%), and its energies to free an H atom 0.48 eV too high (18%). Some of the measured barriers count from H₂ dissolved in the oxide, which could move that first error by 0.1 eV (6%) either way. Those are all in Si, SiGe, SiC or SiO₂, and no other material's, passivant's or step's energy was checked. For GeO₂ on Ge(001), the HSE06 barrier for holes from Ge into amorphous GeO₂, as a mean over its interfaces, is 0.64 eV (16%) under the median of 3 laboratories' measurements, which span 0.9 eV. "}, {"for": ["no added charge"], "about": "Plane-wave PAW DFT, with waves that fade out about a cutoff of 510 eV and end at 561, the one k-point (¼, ¼, ¼) and 0.01 eV of Gaussian smearing. A learned potential proposed each route, and r²SCAN and HSE06 each relaxed its ends and its elastic band, unless a member's note says otherwise. The other hybrids are single points on HSE06's path, and the other functionals on r²SCAN's. Each member has its own lowest route, so the partner atoms can differ, as well as what the series changes. A route has a start and an end. Each is this route's own local minimum, with the reactants or the products side by side, and their lowest form can lie well under it. Against 10 measured activation energies of H₂'s reaction with dangling bonds and of the H's loss, with zero-point terms, HSE06 was 0.35 eV off on average (16% of their size). That missed our marks, but beat predicting no change between like cases. The others' mean misses were: HISS 0.36 eV (17%), r²SCAN 0.39 eV (18%). At the Si and Ge of a channel, its barriers counted from H₂ in the gas were on average 0.33 eV too low (21%), and its energies to free an H atom 0.48 eV too high (18%). Some of the measured barriers count from H₂ dissolved in the oxide, which could move that first error by 0.1 eV (6%) either way. Those are all in Si, SiGe, SiC or SiO₂, and no other material's, passivant's or step's energy was checked."}], "members": [{"member": "−1", "note": "It breaks Ge3–Ge4. It forms Ge3–H194.", "HSE06": 1.38, "HISS": 1.44, "r²SCAN": 1.42}, {"member": "no added charge", "note": "It breaks Ge3–Ge4 and Ge4–H194. It forms Ge3–H194. In HSE06 H194 ends on Ge3 alone, and not midway in a bond. The two paths differ in whether Ge4–H194 changes, so some of the functionals' spread may come from that.", "HSE06": 1.1, "HISS": 1.26, "r²SCAN": 1.02, "RPBE": 0.88}], "agreement": {"margin": 0.05, "all methods": {"on_each_member's_sign": {"agree": 2, "disagree": 0}, "on_each_pair's_order": {"agree": 1, "disagree": 0}}, "HISS against HSE06": {"on_each_member's_sign": {"agree": 2, "disagree": 0}, "on_each_pair's_order": {"agree": 1, "disagree": 0}, "mean_difference": 0.11, "mean_absolute_difference_as_percent_of_the_mean_size": 8.9, "mean_absolute_difference_in_changes_between_members_as_percent_of_their_mean_size": 35.7}, "r²SCAN against HSE06": {"on_each_member's_sign": {"agree": 2, "disagree": 0}, "on_each_pair's_order": {"agree": 1, "disagree": 0}, "mean_difference": -0.02, "mean_absolute_difference_as_percent_of_the_mean_size": 4.8, "mean_absolute_difference_in_changes_between_members_as_percent_of_their_mean_size": 42.9}}}]}